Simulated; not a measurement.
{"step": "SiH3CH3* → SiH2CH3* + H*", "covered_by": "Si*, 18 in the cell, or 16.1 a nm²", "face": "CoSi₂(111)", "about": "Part of a network of reactions for the thermal atomic layer deposition of CoSi2 on itself. The slab was cut from the crystal at rev-vdW-DF2's lattice (a = 5.349 Å), and is 10.7 Å thick, with its lowest 50% of atoms held and Si outermost. In rev-vdW-DF2 it had the lowest surface energy of 18 endings of 9 low-index faces that aren't polar, each in its smallest cell, at chemical potentials midway between those of the film's equilibria with its two neighbouring solids. In rev-vdW-DF2's tests of this slab with Cl, CO and an adatom, a finer k-mesh than the energies' moved an energy of adsorption by up to 0.02 eV (1.6%), a wider cell (where the site was the same) by 0.01 eV (1.2%), and more held layers by 0.09 eV (7.5%), where the percentages are of those energies' mean size.", "method": "Plane-wave PAW DFT in our DFT code. rev-vdW-DF2 made the structures and vibrations, from starts that learned potentials proposed, and r²SCAN+rVV10, optB88-vdW and RPBE are single points on those structures. optB88-vdW is close kin to rev-vdW-DF2, so their agreement shows little. RPBE has no dispersion, so it binds large fragments too weakly, to the slab and to each other. A star marks what is adsorbed. Energies are electronic, with no zero-point energy unless they say so. PET-MAD ran with D3 dispersion. The slab is Co36Si72, with its lowest 54 atoms held, in a cell of 1.12 nm² by 30 Å, with a dipole correction. Its k-mesh is 2×2 shifted for structures and 3×3 shifted for energies, which are extrapolated from a Gaussian smearing of 0.2 eV. Each energy had a search for lower electronic states. rev-vdW-DF2's also tested for a magnet, and the other methods have spin only where it found one. In a bond or a structure the slab's atoms are marked (s) and the layer's (l), and z is from the slab's highest atom under the layer alone. Atoms count as bonded within 1.22 times the sum of their covalent radii plus 0.1 Å, and hollows of different stacking aren't told apart. Wavenumbers are with the slab held still, so by the reduced mass the stretch of a bond to one of its atoms is too low, by up to about half where that atom is much the lighter. The layer is held still too, so the stretch of a heavy atom's bond to one of its light atoms can be several times too low. The layer serves as the surface. Its atoms stay near their places in the lowest arrangement found in which all touch the slab, and none of the slab's moves by over about 1.8 Å. Each energy is taken against that layer alone. Whatever the equation names is added to the whole layer. Whether such a layer would form, or last at a process's temperature, isn't tested here. Each reactant and product is at its lowest found, in a cell of its own with the whole layer. But SiH3CH3* was sought by landing the free molecule, so a lower form may lie behind a barrier. A path may pass through such a form, and the values still count from the given one.", "the_layer_alone_in_rev-vdW-DF2": {"copies_by_their_bonds": {"Si to 1 Si": 9, "Si to 1 Co and 3 Si": 9}, "contacts_of_bonding_length_between_copies": {"Si–Si": 27}}, "search": "The learned potential PET-MAD began 18 scans and 40 guesses with the bonds half made, and refined the lowest. DFT tried 2 of its lowest paths, and a lower one may exist. Moves between sites are taken to be faster than the step.", "known_errors": ["Against 15 barriers of small molecules on Ru, Rh, Ir and NiAl, derived from measurements (three are those of functionals that match molecular beams, one of them RPBE), the mean absolute error was 0.41 eV (46% of the mean size) in rev-vdW-DF2, 0.50 (55%) in r²SCAN+rVV10, 0.35 (39%) in optB88-vdW and 0.16 (18%) in RPBE. On average rev-vdW-DF2 put the 7 from the gas 0.56 eV (77%) too low, the 5 splittings on the surface 0.29 eV (31%) too low and the 3 recombinations 0.28 eV (22%) too high. In rev-vdW-DF2, 29 differences between them of over 0.2 eV (0.87 on average) were 58% off, and 86% had the right sign. So rev-vdW-DF2 missed our pass mark (0.2 eV and 25%, with differences under 50% off and 85% right in sign). RPBE met it. Trends between faces are barely tested. No measured case had a halogen, a precursor or a large ligand, or was on Mo or a silicide.", "That check is of clean faces. Among spectators only two values were checked, water's binding among O on Ru and CO's barrier to burning among O on Rh (with 0.44 of a layer, against the measured 0.5), and the mean absolute error was 0.18 eV (20% of the mean size) in rev-vdW-DF2, 0.33 (37%) in r²SCAN+rVV10, 0.18 (21%) in optB88-vdW and 0.27 (30%) in RPBE. These are too few for a pass.", "A lower arrangement may exist. A fragment that is no step's reactant has seldom had such a start.", "Of 161 random states and tops on covered faces, a search twice as long from another seed found one lower by over 0.1 eV for 29 (18%), by 1.12 eV at most, and only a higher one for 25. It found one for 1 of the 2 that had none.", "In 14 random cases with no spin in the narrower cells, VASP's r²SCAN+rVV10 gave the saddles' heights over their two ends within 0.008 eV of this program's on average (1.0% of their mean size), and 0.04 eV at worst."], "outcome": "The top is a saddle that was converged on DFT's forces, with a negative curvature along its mode. DFT relaxations from its two sides gave the structures before and after it. Those could stop at 0.05 eV/Å, so either may be a shelf and no true minimum.", "top_above_the_reactants_eV": {"covered": {"rev-vdW-DF2": 0.6, "r²SCAN+rVV10": 0.52, "optB88-vdW": 0.68, "RPBE": 0.75, "range": "0.23 eV, 36% of their mean size (0.16 eV without RPBE)"}, "clean": {"r²SCAN+rVV10": 0.24, "optB88-vdW": 0.5, "RPBE": 0.54}}, "top_above_the_free_molecule_eV": {"covered": {"rev-vdW-DF2": 0.35, "r²SCAN+rVV10": 0.26, "optB88-vdW": 0.36, "RPBE": 0.9, "range": "0.64 eV, 137% of their mean size (0.10 eV without RPBE)", "signs": "agree"}, "clean": {"r²SCAN+rVV10": -0.04, "optB88-vdW": 0.16, "RPBE": 0.68}}, "top_above_the_products_eV": {"covered": {"rev-vdW-DF2": 1.53, "r²SCAN+rVV10": 1.67, "optB88-vdW": 1.59, "RPBE": 1.53, "range": "0.14 eV, 9% of their mean size (0.14 eV without RPBE)"}, "clean": {"r²SCAN+rVV10": 1.47, "optB88-vdW": 1.29, "RPBE": 1.26}}, "reaction_energy_eV": {"covered": {"rev-vdW-DF2": -0.92, "r²SCAN+rVV10": -1.15, "optB88-vdW": -0.91, "RPBE": -0.77, "range": "0.38 eV, 41% of their mean size (0.24 eV without RPBE)", "signs": "agree"}, "clean": {"rev-vdW-DF2": -0.95, "r²SCAN+rVV10": -1.23, "optB88-vdW": -0.78, "RPBE": -0.72}}, "rise_of_the_top_from_the_clean_face_eV": {"r²SCAN+rVV10": 0.3, "optB88-vdW": 0.2, "signs": "agree"}, "rates": {"about": "By transition-state theory, at kT/h over the highest in free energy of the top and the two sides, with no tunnelling, diffusion or count of equivalent paths. Where two fragments meet, a constant is per site, and is to be multiplied by both coverages. The adsorbate's atoms vibrate harmonically on a rigid slab, with imaginary modes and those under 50 cm⁻¹ raised to that, which understates the entropy of what is loosely bound. They leave out the layer's own vibrations and the entropy of its arrangements.", "°C": [200, 300, 400], "forward": {"rev-vdW-DF2_zero_point_change_to_the_top_eV": -0.09, "rev-vdW-DF2_prefactor_over_the_top_at_300_°C_per_s": "3.0e+11", "log10_rate_constant_per_s": {"rev-vdW-DF2": [6.0, 7.0, 7.7], "r²SCAN+rVV10": [6.9, 7.7, 8.3], "optB88-vdW": [5.2, 6.3, 7.1], "RPBE": [4.4, 5.7, 6.6], "range": [2.5, 2.0, 1.7], "range_without_RPBE": [1.7, 1.4, 1.2]}}, "backward": {"rev-vdW-DF2_zero_point_change_to_the_top_eV": -0.09, "rev-vdW-DF2_prefactor_over_the_top_at_300_°C_per_s": "5.7e+12", "log10_rate_constant_per_s": {"rev-vdW-DF2": [-2.6, 0.1, 2.0], "r²SCAN+rVV10": [-4.2, -1.2, 0.9], "optB88-vdW": [-3.3, -0.5, 1.5], "RPBE": [-2.6, 0.1, 2.0], "range": [1.6, 1.3, 1.1], "range_without_RPBE": [1.6, 1.3, 1.1]}}, "from_the_gas": {"about": "Of an ideal gas that is trapped at every collision, and then either leaves or takes this step, on 15 sites a nm².", "collisions_per_site_and_s_at_10_Pa": [12000.0, 11000.0, 10000.0], "log10_chance_per_collision": {"rev-vdW-DF2": [-6.3, -5.6, -5.1], "r²SCAN+rVV10": [-5.4, -4.8, -4.4], "optB88-vdW": [-6.4, -5.7, -5.2], "RPBE": [-12.2, -10.5, -9.2], "range": [6.8, 5.7, 4.8], "range_without_RPBE": [1.0, 0.9, 0.8]}}}, "in_rev-vdW-DF2": {"apart": {"SiH3CH3*": "no bond to the slab", "SiH2CH3*": "Si to 1 Si", "H*": "H to 1 Si"}, "along_the_path": {"before": {"eV_against_the_top_on_the_structures_mesh": -0.58, "parting_Si5–H7_Å": 1.5, "bonded": "no bond to the slab"}, "top": {"eV_against_the_top_on_the_structures_mesh": 0.0, "parting_Si5–H7_Å": 1.77, "bonded": "Si to 1 Si; H to 1 Si"}, "after": {"eV_against_the_top_on_the_structures_mesh": -1.45, "parting_Si5–H7_Å": 3.86, "bonded": "Si to 1 Si; H to 1 Si"}}, "at_the_top": {"bonds_to_the_slab_Å": {"Si5–Si(l)": [2.77], "H7–Si(l)": [1.75]}, "own_bonds_Å": {"C1–H2": 1.1, "C1–H3": 1.1, "C1–H4": 1.1, "C1–Si5": 1.88, "Si5–H6": 1.5, "Si5–H7": 1.77, "Si5–H8": 1.5}, "bader_charge_e": -0.15, "bader_charges_e": {"C1": -0.71, "H2": 0.02, "H3": 0.02, "H4": 0.02, "Si5": 2.25, "H6": -0.63, "H7": -0.48, "H8": -0.64}, "work_function_eV": {"the_layer_alone": 5.13, "with_it": 4.75}, "wavenumbers_cm-1": "590i 51 60 123 127 166 226 439 525 581 670 750 823 850 920 1155 1238 1400 1404 2064 2076 2940 3016 3024", "structure_Å": "C1 0.00 0.00 5.87; H2 0.10 -0.18 6.96; H3 0.93 0.45 5.50; H4 -0.81 0.73 5.72; Si5 -0.40 -1.62 5.01; H6 -1.47 -2.34 5.78; H7 -1.69 -1.31 3.85; H8 0.75 -2.60 5.05; Si(l) 0.78 -1.08 2.57; Si(l) -2.82 -1.08 2.52"}}, "notes": ["SiH3CH3* is taken as it lands from the gas, with no full bond from its Si to the slab. A form with one may be much lower, and may be the one in which it lands on another face.", "The two faces' tops are bound in unlike ways, so their difference includes a change of path.", "In RPBE the reactant lies above the free molecule at this structure, so barriers and rates from that state mean little there."], "run_times": ["a search for a fragment's layers with the learned potential PET-MAD (134 atoms): 4,875 s on 16 vCPUs (AMD EPYC).", "anneals by molecular dynamics, and relaxations with a learned potential, and not DFT (126 atoms): 145 s on one shared H100.", "relaxations with a learned potential, and not DFT (126 atoms): 2 s on one shared H100.", "rev-vdW-DF2 relaxation of a slab in our DFT code, 2 runs (126 atoms): 55 to 87 s each on 16 vCPUs (AMD EPYC).", "rev-vdW-DF2 single point on a slab in our DFT code, with a search for lower electronic states, 4 runs (126 to 134 atoms): 33 to 470 s each on 16 vCPUs (AMD EPYC).", "a search for a fragment's poses with the learned potential PET-MAD (134 atoms): 593 s on 16 vCPUs (Intel Xeon).", "a search for a step's saddles with the learned potential PET-MAD (134 atoms): 1,585 s on 16 vCPUs (Intel Xeon).", "rev-vdW-DF2 search for a saddle and its ends in our DFT code, with the learned potential PET-MAD choosing the steps (134 atoms): 1,185 s on 16 vCPUs (AMD EPYC).", "r²SCAN+rVV10 single point on a slab in our DFT code, with a search for lower electronic states, 2 runs (126 to 134 atoms): 212 to 220 s each on 16 vCPUs (AMD EPYC).", "optB88-vdW single point on a slab in our DFT code, with a search for lower electronic states, 2 runs (126 to 134 atoms): 64 to 168 s each on 16 vCPUs (AMD EPYC, Intel Xeon).", "RPBE single point on a slab in our DFT code, with a search for lower electronic states, 2 runs (126 to 134 atoms): 60 to 108 s each on 16 vCPUs (AMD EPYC, Intel Xeon).", "rev-vdW-DF2 force constants of an adsorbate by finite differences in our DFT code, 2 runs (134 atoms): 590 to 683 s each on 16 vCPUs (AMD EPYC)."]}